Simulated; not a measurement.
{"formula": "CaNb2O(P4O13)(P2O7)", "space_group": "C2/m", "property": "band gap", "method": {"name": "HSE06, without phonons or spin–orbit coupling, but for the values that name the coupling", "program": "dft"}, "notes": ["Coordinates of k are in the reciprocal axes of the conventional cell."], "values": {"band_gap_eV": 4.05, "gap_type": "direct", "valence_top_at": "zone-boundary point k = (0, 0, 0.5)", "conduction_bottom_at": "zone-boundary point k = (0, 0, 0.5)", "least_direct_gap_eV": 4.05, "band_gap_with_spin_orbit_eV": 4.05}, "structure": {"cell": {"a": 13.336, "b": 10.656, "c": 12.419, "beta": 96.1}, "sites": [["Ca", "4i", 0.2247, 0, 0.6363], ["Nb", "4g", 0, 0.2449, 0], ["Nb", "4i", 0.2862, 0, 0.3215], ["P", "4i", 0.1402, 0, 0.9091], ["P", "4i", 0.3431, 0, 0.0428], ["P", "8j", 0.0602, 0.2632, 0.6027], ["P", "8j", 0.1101, 0.2399, 0.2674], ["O", "4h", 0, 0.3302, 0.5], ["O", "4i", 0.1265, 0, 0.7897], ["O", "4i", 0.2593, 0, 0.9424], ["O", "4i", 0.2774, 0, 0.4589], ["O", "4i", 0.2971, 0, 0.1459], ["O", "8j", 0.0237, 0.1946, 0.3381], ["O", "8j", 0.0571, 0.2394, 0.1498], ["O", "8j", 0.0946, 0.3817, 0.9726], ["O", "8j", 0.0987, 0.116, 0.9647], ["O", "8j", 0.1018, 0.3692, 0.6756], ["O", "8j", 0.1308, 0.1688, 0.5689], ["O", "8j", 0.1506, 0.3639, 0.3005], ["O", "8j", 0.1845, 0.1317, 0.2778]], "relaxed_in": "r²SCAN", "starting_structure": "a measured one from the Crystallography Open Database"}, "ground_state": {"method": "r²SCAN", "program": "dft", "energy_above_hull_meV_per_atom": 0, "band_gap_eV": 2.98, "magnetic_order": "none"}, "notes_on_the_results": {"notes": ["Spin–orbit coupling doesn't change the gap in r²SCAN on this structure, and so is taken not to change HSE06's."], "on_the_method": {"known_error": "In our tests on 35 oxides of early transition metals to which it gave over 4 eV, HSE06's gap was always wider than the measured one, mostly an edge of absorption, by 1.0 eV on average."}}, "run_times": {"this_property": ["HSE06 single point with band energies (60 atoms, 12 k-points, bands at 3 k-points): 56 s on 32 vCPUs (AMD EPYC).", "r²SCAN+SOC single point with band energies (60 atoms, 16 k-points, with a search for the band edges over many further k-points): 75 s on 16 vCPUs (AMD EPYC).", "Together these used 50 vCPU-minutes.", "Of these, the runs added for a study of the band edges with spin–orbit coupling (methods run: r²SCAN+SOC) used 20 vCPU-minutes.", "A calculation may also rest on runs that weren't added for it."]}}